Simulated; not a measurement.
{"formula": "Zr3Ag2Zn", "space_group": "P4/mmm", "property": "plasma frequency and Fermi velocity", "method": {"name": "r²SCAN", "program": "The DFT code and BoltzTraP2 26.3.1", "known_error": "In our tests on 28 metals, its plasma frequencies missed the measured ones by 13% in the median and were mostly too high, most of all in the magnets Fe and FeSn, at 1.7 and 2.6 times the measured."}, "notes": ["BoltzTraP2 interpolated the bands from 424 irreducible k-points. The sums over the Fermi surface are at 300 K, without spin–orbit coupling. The plasma frequency is Drude's, unscreened. All electrons are taken to have one mean free path λ, which isn't calculated. Correlations that make electrons heavier are left out.", "These are the figures of the magnetic order that is given, and can change much with that order.", "The remaining notes are on the crystal's structure and ground state.", "r²SCAN can give a metal moments that are too large, or that the real one lacks, and can choose the wrong order."], "caution": "The crystal's structure or ground state is in some doubt; see the notes after the results.", "values": {"plasma_frequency_eV": 3.21, "rms_fermi_velocity_1e5_m_per_s": 3.4, "resistivity_times_mean_free_path_1e-16_ohm_m2": 17.4, "lowest_plasma_frequency_eV": 2.39, "highest_plasma_frequency_eV": 3.56, "resistivity_times_mean_free_path_along_best_axis_1e-16_ohm_m2": 14.3, "resistivity_times_mean_free_path_along_worst_axis_1e-16_ohm_m2": 31.1, "spin_polarisation_of_current_percent": -6}, "structure": {"cell": {"a": 3.351, "c": 10.469}, "sites": [["Zr", "1a", 0, 0, 0], ["Zr", "2g", 0, 0, 0.3433], ["Ag", "2h", 0.5, 0.5, 0.176], ["Zn", "1d", 0.5, 0.5, 0.5]], "relaxed_in": "r²SCAN", "starting_structure": "a calculated one from the Alexandria database"}, "ground_state": {"method": "r²SCAN", "program": "dft", "energy_above_hull_meV_per_atom": 104, "magnetic_order": "ferromagnetic", "kind_of_order_is_decided_in_this_method": false}, "notes_on_the_results": {"notes": ["The plasma frequency is 3.56 eV in the ab plane and 2.39 along c, with a root mean square of 3.21.", "The resistivity times λ is 14.3 × 10⁻¹⁶ Ω m² in the ab plane and 31.1 along c, with a harmonic mean of 17.4.", "The mean plasma frequency is 2.21 eV for the majority spin and 2.34 eV for the minority spin, which add in squares. In these sums the two spins have 0.34 and 0.33 states per eV and atom, with root-mean-square velocities of 3.30 and 3.50 × 10⁵ m/s. With one relaxation time, the current's spin polarisation is 6%, in favour of the minority spin.", "The remaining notes are on the crystal's structure and ground state.", "The magnetic order is undecided, since the lowest states are too close to rank with confidence."]}, "run_times": {"this_property": ["r²SCAN single point with band energies, 5 runs (6 atoms, 968 k-points, spin-polarised): from 15 s (bands at 180 k-points) to 29 s (bands at 320 k-points) on 16 vCPUs (Intel Xeon), summing to 2.2 min.", "BoltzTraP2, band interpolation and Boltzmann transport, 3 runs (6 atoms): from 5 s (11 bands, 180 irreducible k-points) to 6 s (13 bands, 424 irreducible k-points) on 4 vCPUs (AMD EPYC), summing to 17 s.", "Together these used 36 vCPU-minutes."]}}